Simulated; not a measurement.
{"formula": "Sc2CrRh5B2", "space_group": "P4/mbm", "property": "magnetic moments under pressure", "method": {"name": "r²SCAN, from cells of slightly less and more volume with the shape and atoms relaxed, at 0 K", "program": "dft", "known_error": "In our tests of r²SCAN on three strongly magnetic metals, the net moment's fall with pressure was within 12% of the measured one in two of them, but three times too small in YFe₂, and in 29 crystals whose d ln m/d ln V was 1 or more, another meta-GGA found no magnetic order in half, and typically differed by a factor of two in the rest."}, "notes": ["The remaining notes are on the crystal's structure and ground state.", "r²SCAN can give a metal moments that are too large, or that the real one lacks, and can choose the wrong order."], "caution": "The crystal's structure or ground state is in some doubt; see the notes after the results.", "values": {"log_moment_slope_with_log_volume": 0.92, "hydrostatic_bulk_modulus_GPa": 198}, "structure": {"cell": {"a": 9.343, "c": 3.043}, "sites": [["Sc", "4g", 0.176, 0.676, 0], ["Cr", "2a", 0, 0, 0], ["Rh", "2c", 0, 0.5, 0.5], ["Rh", "8j", 0.0709, 0.22, 0.5], ["B", "4g", 0.3758, 0.8758, 0]], "relaxed_in": "r²SCAN", "starting_structure": "a measured one from the Crystallography Open Database"}, "ground_state": {"method": "r²SCAN", "program": "dft", "energy_above_hull_meV_per_atom": 0, "magnetic_order": "antiferromagnetic"}, "notes_on_the_results": {"notes": ["With 2% less and more volume (steps of 0.02 in ln V), and the shape and atoms relaxed, in the same magnetic order, the pressure changes by +4.16 and −3.77 GPa, which is a bulk modulus of 198 GPa. Each 1% of volume changes a by 0.35% and c by 0.30%.", "The integral of the spin density's size, which is 0.38 μB per atom, changes by −1.86% when squeezed and by +1.82% when stretched, so d ln m/d ln V is 0.92.", "The remaining notes are on the crystal's structure and ground state.", "A non-collinear magnetic order, of which none was calculated, is likely to be lower."]}, "run_times": {"this_property": ["r²SCAN relaxation in a fixed cell, 6 runs (40 atoms, 160 k-points, spin-polarised): from 3.9 min (2 steps) to 7.4 min (4 steps) on 16 vCPUs (AMD EPYC), summing to 32 min."]}}